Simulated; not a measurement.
{"material": "amorphous Al₀.₅La₀.₅O₁.₂₉N₀.₁₄ on 4H-SiC", "family": "amorphous insulators on GaN and silicon carbide", "design": {"channel": "4H-SiC", "host": "Al", "guest": "La", "share": 0.5, "nitrogen": 0.1}, "what": "one cell of amorphous Al₀.₅La₀.₅O₁.₂₉N₀.₁₄", "formula": "Al22La22N6O57", "method": "Quenched from the melt with the learned potential PET-MAD, which also gave the vibrations, and relaxed with its cell in r²SCAN (our DFT code). The gap with vibrations is from one snapshot, so its difference from the gap at rest is noisy. A gap is at Γ. It passes over one filled level for every 20 anions, and up to as many empty ones that are spread over fewer than ten atoms. The optical permittivity is from r²SCAN in VASP.", "check_against_measurements": {"summary": "Barriers for holes were compared with 18 photoemission values from three groups, mostly of simple oxides on GaN. A change of insulator within one group's values was 0.63 eV off, against 1.03 eV for predicting no change, but among the metal oxides alone it was hardly better than predicting no change. Barriers for electrons failed the same check (1.6 eV off, no better than no change), and oxynitrides, the interface's own dipole and the other properties are unchecked.", "properties": {"barrier for holes": {"bar": "missed, with an error in a change of 0.63 eV, where 0.5 was allowed and predicting no change gives 1.03", "least_change_taken_as_resolved": "0.65 eV"}}, "failed": {"barrier for electrons": "an error in a change of 1.63 eV, against a bar of 0.50 and 1.60 for predicting no change"}}, "known_limit": "Against 12 measured cases on GaN and SiC, ten of this method's conduction edges were within about 0.8 eV, as often high as low. MgO's was about 3 eV too low, and that of an oxide of Al and Ti 1.5 eV too high. So a change in the barrier for electrons between insulators was no better than predicting none.", "caveats": ["By our own rule, a cell is partly crystallised if its cations' strongest Bragg peak is over half a perfect crystal's. Glassy ones have 0.15 to 0.4 of it, and some lie between.", "The hybrid's gaps of these glasses can miss those of real films by about 2 eV either way. Silica's is 9.9 eV against a measured 8.9 (Afanas'ev and Stesmans, 2000), and MgO's barriers on GaN are 2.3 eV for holes and 0.1 for electrons, against a measured 1.2 and 2.8 (Supardan and colleagues, 2019)."], "quench_ps": 14.1, "partly_crystallised": false, "density_g_cm3": 4.94, "optical_permittivity_zz": 3.654, "gap_ev": {"r2scan": 3.364, "hse06": 4.223, "dielectric_dependent_pbe0": 5.133, "dielectric_dependent_pbe0_with_vibrations": 5.037}, "cations": {"Al": {"anions_around": 4.136, "median_bond_angstrom": 1.786}, "La": {"anions_around": 6.818, "median_bond_angstrom": 2.512}}, "largest_force_left_ev_angstrom": 0.042, "structure_from_learned_potential": {"lattice_angstrom": [[11.658, 0.0, 0.0], [0.0, 11.658, 0.0], [0.0, 0.0, 11.658]], "sites_fractional": [["La", 0.1142, 0.4035, 0.7955], ["La", 0.6837, 0.353, 0.4123], ["Al", 0.1235, 0.1092, 0.9271], ["La", 0.66, 0.4738, 0.6844], ["O", 0.2307, 0.1691, 0.0149], ["La", 0.2074, 0.1378, 0.6627], ["La", 0.5805, 0.8941, 0.4018], ["Al", 0.7259, 0.0928, 0.2962], ["O", 0.6329, 0.6954, 0.3746], ["O", 0.6255, 0.4871, 0.2359], ["O", 0.7206, 0.6145, 0.0596], ["La", 0.8893, 0.9969, 0.525], ["O", 0.0746, 0.2044, 0.8142], ["La", 0.411, 0.3581, 0.8501], ["N", 0.787, 0.541, 0.5053], ["O", 0.046, 0.89, 0.4536], ["O", 0.2836, 0.8764, 0.6304], ["O", 0.1669, 0.9976, 0.8275], ["O", 0.1192, 0.2402, 0.227], ["Al", 0.3942, 0.1504, 0.4177], ["La", 0.0505, 0.3258, 0.4342], ["Al", 0.7908, 0.4051, 0.9552], ["O", 0.6307, 0.6714, 0.6387], ["N", 0.4934, 0.2609, 0.4601], ["O", 0.4216, 0.6151, 0.2582], ["La", 0.6437, 0.1663, 0.9202], ["Al", 0.4081, 0.9632, 0.6204], ["La", 0.9029, 0.2185, 0.1202], ["O", 0.0797, 0.353, 0.0182], ["Al", 0.1842, 0.6397, 0.9375], ["Al", 0.5438, 0.5807, 0.3318], ["O", 0.5754, 0.969, 0.986], ["O", 0.5767, 0.2911, 0.7717], ["O", 0.9828, 0.3974, 0.6221], ["O", 0.7483, 0.0663, 0.7168], ["O", 0.1672, 0.7006, 0.3174], ["Al", 0.1273, 0.6746, 0.1755], ["O", 0.4794, 0.7793, 0.0717], ["O", 0.9679, 0.6217, 0.6872], ["La", 0.7281, 0.8504, 0.718], ["Al", 0.3275, 0.5178, 0.0584], ["O", 0.5354, 0.8816, 0.6306], ["O", 0.7887, 0.8527, 0.0498], ["O", 0.2522, 0.9155, 0.0177], ["Al", 0.3804, 0.7285, 0.1693], ["Al", 0.7392, 0.7314, 0.9742], ["O", 0.2395, 0.6592, 0.5404], ["Al", 0.6154, 0.5141, 0.0827], ["O", 0.7627, 0.8211, 0.5175], ["N", 0.2703, 0.3251, 0.7059], ["Al", 0.6938, 0.9625, 0.0856], ["O", 0.1736, 0.7607, 0.8446], ["O", 0.4737, 0.5042, 0.0384], ["O", 0.0123, 0.0541, 0.0178], ["O", 0.402, 0.8399, 0.8415], ["La", 0.3682, 0.4109, 0.5305], ["Al", 0.1648, 0.5911, 0.4254], ["O", 0.3001, 0.3831, 0.1201], ["O", 0.8311, 0.2664, 0.9126], ["O", 0.1809, 0.0055, 0.2732], ["N", 0.4161, 0.0044, 0.4673], ["La", 0.0066, 0.9288, 0.2513], ["La", 0.2586, 0.8651, 0.411], ["La", 0.883, 0.2265, 0.7155], ["O", 0.6507, 0.976, 0.2295], ["La", 0.9912, 0.8703, 0.9429], ["Al", 0.261, 0.8854, 0.8724], ["N", 0.038, 0.5776, 0.9268], ["O", 0.2101, 0.4481, 0.4149], ["O", 0.6996, 0.0618, 0.4439], ["O", 0.462, 0.5072, 0.7124], ["O", 0.362, 0.1587, 0.262], ["Al", 0.1884, 0.2875, 0.0973], ["O", 0.7332, 0.2987, 0.5961], ["Al", 0.9182, 0.6045, 0.8296], ["Al", 0.2127, 0.1481, 0.2984], ["O", 0.2382, 0.1883, 0.4437], ["Al", 0.5141, 0.8345, 0.9421], ["N", 0.2541, 0.656, 0.0846], ["Al", 0.7093, 0.6757, 0.5065], ["O", 0.8784, 0.076, 0.2866], ["O", 0.8488, 0.7323, 0.8678], ["O", 0.8881, 0.3667, 0.3217], ["O", 0.6252, 0.7591, 0.8771], ["La", 0.4326, 0.702, 0.6834], ["O", 0.8737, 0.4324, 0.0789], ["O", 0.9405, 0.8955, 0.7012], ["La", 0.4925, 0.3057, 0.1804], ["O", 0.6762, 0.226, 0.2507], ["O", 0.8138, 0.4929, 0.8335], ["O", 0.0158, 0.5655, 0.447], ["O", 0.2714, 0.5144, 0.9077], ["La", 0.0913, 0.7847, 0.6397], ["O", 0.0412, 0.5502, 0.1815], ["O", 0.4041, 0.0885, 0.7027], ["Al", 0.0126, 0.4838, 0.0498], ["O", 0.0372, 0.7858, 0.1214], ["O", 0.0036, 0.1565, 0.5638], ["Al", 0.9299, 0.5322, 0.5679], ["O", 0.3802, 0.8537, 0.2587], ["O", 0.4798, 0.1995, 0.0251], ["O", 0.6539, 0.3832, 0.0116], ["La", 0.5853, 0.1511, 0.6125], ["O", 0.5344, 0.5006, 0.4588], ["La", 0.8621, 0.5475, 0.2764], ["La", 0.3802, 0.0098, 0.1099], ["O", 0.7632, 0.0927, 0.0618]]}, "structure_after_r2scan": {"lattice_angstrom": [[11.595, -0.034, -0.425], [-0.034, 11.933, 0.148], [-0.425, 0.148, 11.304]], "sites_fractional": [["La", 0.1198, 0.399, 0.7898], ["La", 0.7016, 0.3606, 0.41], ["Al", 0.1266, 0.1071, 0.9484], ["La", 0.6584, 0.4666, 0.678], ["O", 0.2255, 0.1767, 0.0442], ["La", 0.2163, 0.1284, 0.6773], ["La", 0.5735, 0.8937, 0.3995], ["Al", 0.7222, 0.0988, 0.3007], ["O", 0.6083, 0.6992, 0.3815], ["O", 0.6201, 0.4984, 0.234], ["O", 0.7305, 0.6293, 0.0883], ["La", 0.8984, 0.9987, 0.5149], ["O", 0.0797, 0.1882, 0.8226], ["La", 0.4239, 0.3896, 0.8615], ["N", 0.7932, 0.5486, 0.4766], ["O", 0.0417, 0.8927, 0.4372], ["O", 0.2693, 0.8995, 0.63], ["O", 0.2093, 0.9944, 0.8888], ["O", 0.0979, 0.2318, 0.2349], ["Al", 0.3892, 0.1472, 0.4144], ["La", 0.0531, 0.3177, 0.4429], ["Al", 0.7662, 0.4208, 0.9442], ["O", 0.65, 0.6642, 0.6415], ["N", 0.4922, 0.2598, 0.4407], ["O", 0.4059, 0.603, 0.2549], ["La", 0.6193, 0.1446, 0.8998], ["Al", 0.4126, 0.9559, 0.6277], ["La", 0.8797, 0.2332, 0.129], ["O", 0.0658, 0.3514, 0.0223], ["Al", 0.1895, 0.6278, 0.9223], ["Al", 0.5388, 0.5764, 0.3354], ["O", 0.5579, 0.9515, 0.0044], ["O", 0.5647, 0.2916, 0.7609], ["O", 0.9898, 0.4136, 0.6143], ["O", 0.747, 0.0651, 0.7346], ["O", 0.1764, 0.7011, 0.3079], ["Al", 0.1254, 0.6753, 0.1621], ["O", 0.5072, 0.6972, 0.0641], ["O", 0.9446, 0.6409, 0.6816], ["La", 0.7259, 0.842, 0.7173], ["Al", 0.3318, 0.5208, 0.1414], ["O", 0.5333, 0.8649, 0.6214], ["O", 0.7955, 0.86, 0.0805], ["O", 0.3527, 0.8483, 0.0214], ["Al", 0.3812, 0.7356, 0.1443], ["Al", 0.753, 0.7422, 0.9948], ["O", 0.266, 0.6762, 0.5326], ["Al", 0.5877, 0.5579, 0.0753], ["O", 0.7645, 0.8214, 0.5135], ["N", 0.2705, 0.3111, 0.7007], ["Al", 0.6906, 0.9637, 0.093], ["O", 0.1712, 0.7645, 0.8452], ["O", 0.4497, 0.4738, 0.0661], ["O", 0.0143, 0.0414, 0.0215], ["O", 0.4114, 0.8166, 0.8214], ["La", 0.3703, 0.3967, 0.5313], ["Al", 0.1738, 0.6018, 0.4266], ["O", 0.2802, 0.3858, 0.1711], ["O", 0.7881, 0.2772, 0.9182], ["O", 0.1768, 0.9983, 0.2547], ["N", 0.4198, 0.0076, 0.4708], ["La", 0.9869, 0.9346, 0.2161], ["La", 0.2595, 0.8685, 0.3976], ["La", 0.8814, 0.2148, 0.7343], ["O", 0.6406, 0.9892, 0.2325], ["La", 0.004, 0.8728, 0.912], ["Al", 0.2823, 0.8642, 0.8742], ["N", 0.0428, 0.5678, 0.9176], ["O", 0.201, 0.458, 0.4263], ["O", 0.7022, 0.0671, 0.4506], ["O", 0.465, 0.504, 0.7009], ["O", 0.3501, 0.1531, 0.2572], ["Al", 0.1745, 0.2937, 0.1172], ["O", 0.7419, 0.295, 0.5998], ["Al", 0.9149, 0.6082, 0.8274], ["Al", 0.2008, 0.1358, 0.293], ["O", 0.2355, 0.1759, 0.4434], ["Al", 0.506, 0.8141, 0.9556], ["N", 0.2513, 0.6431, 0.0784], ["Al", 0.7147, 0.6778, 0.5021], ["O", 0.8736, 0.0778, 0.2941], ["O", 0.8541, 0.7317, 0.8837], ["O", 0.8896, 0.3679, 0.3192], ["O", 0.6361, 0.7763, 0.892], ["La", 0.4332, 0.6897, 0.6693], ["O", 0.8615, 0.4377, 0.0712], ["O", 0.959, 0.8986, 0.7028], ["La", 0.488, 0.3037, 0.1924], ["O", 0.6864, 0.2333, 0.2441], ["O", 0.8188, 0.4935, 0.8219], ["O", 0.0336, 0.6153, 0.4735], ["O", 0.2674, 0.531, 0.8451], ["La", 0.087, 0.7746, 0.6164], ["O", 0.0329, 0.5579, 0.1757], ["O", 0.4336, 0.0701, 0.7212], ["Al", 0.0051, 0.4832, 0.0442], ["O", 0.0484, 0.7922, 0.1022], ["O", 0.0027, 0.1606, 0.5741], ["Al", 0.9339, 0.5465, 0.5613], ["O", 0.4002, 0.8449, 0.2525], ["O", 0.4796, 0.1983, 0.0282], ["O", 0.6254, 0.4661, 0.9547], ["La", 0.5874, 0.1501, 0.6024], ["O", 0.5392, 0.4915, 0.4636], ["La", 0.8493, 0.5559, 0.2567], ["La", 0.379, 0.0282, 0.0984], ["O", 0.7539, 0.0904, 0.0552]]}, "run_times": ["r²SCAN and HSE06 on the channel's crystal in our DFT code (8 atoms): 8 s on 16 vCPUs (Intel Xeon).", "melt, quench and vibrations of the glass with PET-MAD, 6 runs (107 atoms): 2,384 to 3,358 s each on 4 vCPUs (AMD EPYC).", "r²SCAN relaxation of the glass in our DFT code, 6 runs (107 atoms): 308 to 1,019 s each on 16 vCPUs (AMD EPYC, Intel Xeon).", "levels of the glass in our DFT code, once with HSE06 and twice with dielectric-dependent PBE0, 6 runs (107 atoms): 234 to 487 s each on 16 vCPUs (AMD EPYC, Intel Xeon).", "melt and quench of the insulator on the channel with PET-MAD, 10 runs (277 atoms): 1,356 to 2,266 s each on 16 vCPUs (AMD EPYC).", "r²SCAN relaxation of the stack in our DFT code, 10 runs (373 atoms): 287 to 717 s each on 16 vCPUs (AMD EPYC, Intel Xeon)."]}